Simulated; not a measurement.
{"formula": "C10H6B2N4F4", "space_group": "C2/m", "property": "refractive index and optical absorption", "method": {"name": "r²SCAN+rVV10 by independent particles, moved to HSE06's gap, without excitons, local fields, phonons or spin–orbit coupling", "program": "dft", "known_error": "In our tests on three crystals of molecules or rare-gas atoms the refractive index was 6 to 9% too high, partly because their relaxed cells are denser than the measured ones."}, "notes": ["Local fields, which are strong in a molecule or a molecular ion, would lower the index most along its bonds, and can halve the birefringence.", "The onsets rest on HSE06's gap, which is too narrow in such crystals, and leave out excitons, which lower a real edge and so take back much of that error, or reverse it. In our two tests, that gap lay 0.3 and 0.4 eV above the measured edge of absorption.", "Coordinates of k are in the reciprocal axes of the conventional cell.", "The remaining notes are on the crystal's structure and ground state.", "In a crystal of molecules, the gap in r²SCAN+rVV10 was typically 35 to 45% narrower than by G₀W₀ in our tests."], "values": {"refractive_index_at_long_wavelengths": 1.73, "electronic_permittivity": 3.0, "refractive_index_at_589_nm": 1.77, "refractive_index_at_589_nm_by_polarisation": {"at 51° from c": 1.47, "along b": 1.72, "at 38° from a": 2.07}, "birefringence_at_long_wavelengths": 0.546, "birefringence_at_589_nm": 0.603, "abbe_number": 26, "onset_of_direct_absorption_at_1_per_μm_eV": 4.97, "onset_above_band_gap_eV": 0.13, "onset_of_direct_absorption_at_10_per_μm_eV": 5.05, "direct_absorption_at_589_nm_per_μm": 0, "efficiency_of_an_ideal_solar_cell_0.5_μm_thick_by_direct_absorption_percent": 0.0}, "structure": {"cell": {"a": 10.778, "b": 9.413, "c": 5.331, "beta": 103.02}, "sites": [["C", "4i", 0.1397, 0, 0.7063], ["C", "4i", 0.2114, 0, 0.5624], ["C", "4i", 0.2952, 0, 0.3944], ["C", "8j", 0.1533, 0.3824, 0.7062], ["H", "4i", 0.0739, 0, 0.8284], ["H", "8j", 0.1666, 0.2704, 0.6791], ["B", "4g", 0, 0.3304, 0], ["N", "8j", 0.0768, 0.428, 0.8541], ["F", "8j", 0.0825, 0.246, 0.1736]], "relaxed_in": "r²SCAN+rVV10", "starting_structure": "a measured one from the Crystallography Open Database"}, "ground_state": {"method": "r²SCAN+rVV10", "program": "dft", "energy_above_hull_meV_per_atom": 389, "magnetic_order": "none"}, "notes_on_the_results": {"notes": ["Every transition is moved up by 0.86 eV, which makes the least direct gap 4.89 eV, as in HSE06. The band gap in HSE06 is 4.84 eV, and without phonons nothing is absorbed between the two.", "The transition across r²SCAN+rVV10's least direct gap, at a point near k = (0.58, 0, −0.06), is weak: its Kane energy 2|p|²/m is 0.01 eV, as a mean over polarisations. The first transition at that point whose mean Kane energy is 1 eV or more lies 1.05 eV higher.", "Some polarisation reaches 1 per μm at 4.93 eV, and at 5.44 eV all of them do, a spread of 0.51 eV. The first polarisation lies along b and the last at 49° from c, 90° apart.", "Up to 12 eV, the mean ε₂, smoothed by 0.1 eV, has 6 peaks, of which the lowest in energy and the most prominent are 4.1 at 5.8 eV, 3.5 at 6.4 eV, 4.1 at 7.9 eV and 1.5 at 10.0 eV.", "The remaining notes are on the crystal's structure and ground state.", "Its volume ends 6% smaller than in the measured structure from which it began. The calculation leaves out thermal and zero-point expansion."]}, "run_times": {"this_property": ["HSE06 single point with band energies (26 atoms, 24 k-points, bands at 5 k-points): 17 s on 16 vCPUs (AMD EPYC).", "r²SCAN+rVV10 single point with independent-particle optics (26 atoms, 75 k-points, 114 bands, k·p interpolation between the k-points): 21 s on 16 vCPUs (AMD EPYC).", "r²SCAN+rVV10 single point with independent-particle optics (26 atoms, 75 k-points, 1 k-point for the optics, 40 empty bands): 12 s on 16 vCPUs (AMD EPYC).", "Together these used 13 vCPU-minutes."]}}